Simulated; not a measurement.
{"formula": "ZnAl2Se4", "space_group": "I-4", "property": "effective masses", "method": {"name": "r²SCAN without spin–orbit coupling or phonons, as the bare bands' conductivity masses, averaged over each edge's carriers at 300 K", "program": "The DFT code and BoltzTraP2 26.3.1", "known_error": "In our tests against HSE06 with spin–orbit coupling, r²SCAN's mean masses were 8% off for the electrons of 12 semiconductors and 13% off for the holes of nine, which were mostly too light."}, "notes": ["A carrier's mass is the harmonic mean over directions.", "The distance to the next band is the least at one k-point, among the states within 0.1 eV of the edge.", "Spin–orbit coupling splits a degenerate valence top, and can make the holes' density-of-states mass lighter.", "The remaining notes are on the crystal's structure and ground state.", "The gap in r²SCAN is typically 20 to 30% too narrow, by our tests."], "caution": "The crystal's structure or ground state is in some doubt; see the notes after the results.", "values": {"electron_mass_mₑ": 0.23, "electron_masses_by_direction_mₑ": {"in the ab plane": 0.2, "along c": 0.33}, "electron_density_of_states_mass_mₑ": 0.23, "effective_density_of_conduction_states_at_300_K_per_cm3": 2.7e+18, "conduction_bottom_at": "Γ", "distance_to_the_next_conduction_band_eV": 0.36, "hole_mass_mₑ": 1.2, "hole_masses_by_direction_mₑ": {"in the ab plane": 1.2, "along c": 1.1}, "hole_density_of_states_mass_mₑ": 5.4, "effective_density_of_valence_states_at_300_K_per_cm3": 3.2e+20, "valence_top_at": "Γ", "distance_to_the_next_valence_band_eV": 0.0}, "structure": {"cell": {"a": 5.57, "c": 10.905}, "sites": [["Zn", "2a", 0, 0, 0], ["Al", "2b", 0, 0, 0.5], ["Al", "2c", 0, 0.5, 0.25], ["Se", "8g", 0.2384, 0.2514, 0.6313]], "relaxed_in": "r²SCAN", "starting_structure": "a measured one from the Crystallography Open Database"}, "ground_state": {"method": "r²SCAN", "program": "dft", "energy_above_hull_meV_per_atom": 0, "magnetic_order": "none"}, "notes_on_the_results": {"notes": ["Two bands meet at the valence top.", "The remaining notes are on the crystal's structure and ground state.", "Only estimates put some other structures of this formula higher, so one may still be lower. They rest partly on a stored DFT result in the DFT code's r²SCAN+rVV10, shifted by a fit to the scale of the DFT code's r²SCAN, and partly on a structure that a learned potential relaxed, and DFT didn't."]}, "run_times": {"this_property": ["r²SCAN single point with band energies, 2 runs (7 atoms, 4×4×4 k-mesh): 15 s (bands at 67 k-points) and 18 s (bands at 104 k-points) on 4 vCPUs (AMD EPYC).", "r²SCAN single point with band energies, 4 runs (7 atoms, 4×4×4 k-mesh): from 12 s (bands at 289 k-points) to 16 s (bands at 320 k-points) on 16 vCPUs, summing to 56 s.", "BoltzTraP2, band interpolation and Boltzmann transport (7 atoms, 5 bands, 698 irreducible k-points): 42 s on 4 vCPUs (AMD EPYC).", "Together these used 20 vCPU-minutes."]}}